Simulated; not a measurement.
{"material": "HfO2 with Cr on 6.25% of the cation sites and compensating vacancies on 1.56% of the O sites, stress-free", "series": ["HfO2 with 2 X on cation sites and 1 anion vacancy, in a cell of 32 formula units, stress-free: the element X changes", "Fluorite oxides with 2 Cr on cation sites and 1 anion vacancy, in a cell of 32 formula units, stress-free: the host changes", "HfO2 with 2n Cr on cation sites and n anion vacancies, in a cell of 32 formula units, stress-free: the number n changes"], "method": "Plane-wave PAW DFT in our DFT code, with static nuclei, in a neutral periodic cell of 32 formula units, Hf30Cr2O63. Structures were searched with the learned potential PET-MAD, which also proposed the steps, and relaxed on r²SCAN+rVV10's forces at the k-point (¼, ¼, ¼). Values in r²SCAN, PBEsol and LDA are each relaxed again in that functional, on its own lattice, and HSE06's are single points on the r²SCAN+rVV10 structures. Energies, gaps and charges are taken on four k-points that include Γ, after a search for lower electronic states, which also tries spin in the main method, and in the others if the gap is narrow. A gap is between the last filled and the first empty level there, a defect's included. The smooth cutoff is centred at 570 eV, or 510 eV in HSE06. The cell's edges are free and its angles held. The polar phase's long axis is a, its polar and spacer layers alternate along b, and its polar axis is c. Space groups are those of the pure oxides. The starting state was tested for a plateau by relaxing its atoms further, towards 0.001 eV/Å, and then its cell if they moved, and any fall of over 0.5 meV per formula unit was kept. The reversed states and any minimum on a route weren't tested so. The cations are in one fixed quasi-random arrangement. The moments of Cr start high and parallel, and there is no Hubbard U. The search for lower states seldom changes that order, though opposed moments can lie lower, and by unlike amounts in different structures. Coordinations are Hoppe's effective ones, with their weighted bond lengths. The dopants' and vacancies' sites aren't searched again in the reversed state, so it can differ in energy. Uniform reversal is a climbing elastic band on which the rows of anions along c are held in step, as is the ions' net shift along a and b. The atoms are otherwise free. A barrier is its top over the starting state. That top wasn't tested for a second unstable direction, so a lower way may lie beside it. The polarisation is half the charge that a reversal moves along c, by Berry phases. Those phases, and the images' and the reversed state's energies, are at (¼, ¼, ¼). The steepest slope is the field along c at which the band's own path would run downhill throughout. Nothing is relaxed in a field, so it only estimates the intrinsic coercive field. Real films switch by nuclei and moving walls, at lower fields. The free path holds no atoms, and its barrier depends on the cell's size. It was searched with PET-MAD, on which its way between the saddles rests. The other methods have only the saddle that is highest in the main one.", "known_errors": ["The checks against measurements give mean differences, for r²SCAN+rVV10 unless another method is named. Our marks were set beforehand. A value's is in brackets, and changes between compositions or stresses have to be within 50% of their size, with 80% going the right way.", "The polarisation by the tetragonal route, against spontaneous ones inferred from Y-doped HfO2 films: 12% off on 3 values (mark 20%). This met our marks.", "That polarisation, against √3 times the remanent one of (111) HfO2 films with Ce, Y or Zr: 2.1 times as large on 5 values (mark 20%); the changes are 46% off; 2 of 2 go the right way. This missed our marks. A remanent value counts only the part of a film that is polar and switches.", "The steepest slope of a uniform reversal's energy against its polarisation, on the route where it's least, against the coercive fields along c of (111) HfO2 films with Ce, Y or Zr: 7.7 times as large on 5 values (mark 50%). This missed our marks. Films switch by nuclei and moving walls.", "Barriers have no measured values. Other dopants weren't checked, nor the effects of vacancies or strain.", "VASP's r²SCAN+rVV10 differs by 4% on 22 barriers (of 74 meV per formula unit on average).", "In undoped crystals, on 24 barriers (of 106 meV per formula unit on average), the differences from the RPA are 5% for r²SCAN+rVV10, 7% for r²SCAN, 5% for PBEsol, 9% for LDA and 12% for HSE06.", "The free path is searched twice, the second time harder, and the lower sound one is kept. ", "Our DFT code warns that the Berry phases' mesh is coarse, but 2×2×4 k-points changed 15 polarisations by 0.3% at most.", "Another quasi-random arrangement of the dopants changed 48 uniform barriers by 11% on average, and 37 meV per formula unit at most."], "doubts": ["Some of these results are doubtful; see the notes after them."], "starting_state": {"r²SCAN+rVV10": {"a_b_c_A": [5.223, 5.01, 5.028], "volume_per_cation_site_A3": 32.9, "by_element": {"Cr": {"coordination": 5.4, "bond_A": 2.004, "bader_charge_e": 1.87}, "Hf": {"coordination": 6.6, "bond_A": 2.125, "bader_charge_e": 2.73}, "O": {"coordination": 3.4, "bond_A": 2.117, "bader_charge_e": -1.36}}, "mean_anion_shifts_from_fluorite_A": {"tetragonal_along_a": 0.354, "polar_along_c": 0.265, "antipolar_along_c": 0.287}, "moment_muB": 6.0}, "gap_eV": {"r²SCAN+rVV10": 2.72, "HSE06": 4.56}}, "uniform_reversal": {"by the tetragonal structure": {"motion": "The threefold oxygens go back through their fluorite sites, and the same layers end polar.", "barrier_meV_per_formula_unit": null, "polarisation_uC_per_cm2": {"r²SCAN+rVV10": 48.9, "r²SCAN": 46.5, "PBEsol": 49.1, "LDA": 51.8}, "reversed_state's_energy_meV_per_formula_unit": {"r²SCAN+rVV10": 28.8, "r²SCAN": 27.9, "PBEsol": 28.2, "LDA": 29.4}, "no_field": "The r²SCAN+rVV10 band left this route.", "r²SCAN+rVV10": {"band": "It began as a straight one by the undistorted tetragonal structure, since a band by way of the relaxed tetragonal minimum was higher.", "anions'_mean_travel_against_the_cations_A": 0.531, "effective_charge_of_an_anion_over_that_travel_e": -1.92, "images": {"charge_switched_uC_per_cm2": [0.0, 5.3, 10.7, 16.6, 23.0, 30.0, 37.8, 29.8, 18.6, 17.7, 17.7, 14.8, 9.0, 6.1, 15.4, 25.3, 35.9, 45.9, 56.1, 63.8, 71.2, 78.4, 85.2, 91.6, 97.7], "energy_meV_per_formula_unit": [0.0, 6.9, 23.7, 43.3, 58.5, 66.1, 67.6, 78.1, 88.3, 88.4, 88.4, 74.8, 33.7, 21.6, 48.8, 77.0, 91.8, 96.4, 97.6, 95.2, 86.0, 69.6, 50.5, 35.0, 28.8], "largest_force_left_eV_per_A": 0.08}}, "top": {"r²SCAN+rVV10": {"a_b_c_A": [5.234, 5.052, 5.059], "volume_per_cation_site_A3": 33.44, "by_element": {"Cr": {"coordination": 5.3, "bond_A": 1.98, "bader_charge_e": 1.87}, "Hf": {"coordination": 6.1, "bond_A": 2.111, "bader_charge_e": 2.73}, "O": {"coordination": 3.1, "bond_A": 2.104, "bader_charge_e": -1.36}}, "mean_anion_shifts_from_fluorite_A": {"tetragonal_along_a": 0.323, "polar_along_c": -0.039, "antipolar_along_c": -0.124}, "moment_muB": 6.0}, "gap_eV": {"r²SCAN+rVV10": 1.97, "HSE06": 3.87}}}, "with the layers changing roles": {"motion": "The spacer layers turn polar as the polar ones turn into spacers. Halfway is the Pbcn structure, or the tetragonal one where the antipolar shift vanishes.", "barrier_meV_per_formula_unit": {"r²SCAN+rVV10": 87.1, "r²SCAN": 60.1, "PBEsol": 82.9, "LDA": 126.6, "HSE06": 47.0}, "HSE06_along_the_band": {"about": "The r²SCAN+rVV10 top is image 8, where the start is 0. HSE06 was run on each inner image whose r²SCAN+rVV10 energy over the start is positive and exceeds 80% of HSE06's at that top, and its highest counts as its top. Its own path wasn't relaxed.", "energy_by_image_meV_per_formula_unit": {"2": 26.4, "3": 41.8, "4": 38.2, "5": 24.5, "6": 12.9, "7": 25.7, "8": 41.3, "9": 47.0, "10": 39.3, "11": 23.8}}, "polarisation_uC_per_cm2": {"r²SCAN+rVV10": 47.7, "r²SCAN": 45.5, "PBEsol": 48.0, "LDA": 50.7}, "steepest_slope_as_a_field_there_and_back_MV_per_cm": {"r²SCAN+rVV10": [11.9], "r²SCAN": [13.2, 12.2], "PBEsol": [15.7, 11.6], "LDA": [21.0, 16.2]}, "reversed_state's_energy_meV_per_formula_unit": {"r²SCAN+rVV10": 23.3, "r²SCAN": 21.8, "PBEsol": 19.3, "LDA": 20.0}, "antipolar_shift_near_halfway_A": {"r²SCAN+rVV10": 0.35, "r²SCAN": 0.4, "PBEsol": 0.39, "LDA": 0.34}, "r²SCAN+rVV10": {"anions'_mean_travel_against_the_cations_A": 0.515, "effective_charge_of_an_anion_over_that_travel_e": -1.93, "images": {"charge_switched_uC_per_cm2": [0.0, 8.4, 18.6, 28.6, 37.6, 43.0, 46.5, 50.1, 56.2, 64.7, 75.0, 86.0, 95.3], "energy_meV_per_formula_unit": [0.0, 13.5, 46.5, 75.3, 85.4, 81.5, 77.8, 82.5, 87.2, 81.3, 61.4, 35.0, 23.3], "largest_force_left_eV_per_A": 0.04}}, "top": {"r²SCAN+rVV10": {"a_b_c_A": [5.508, 4.96, 5.124], "volume_per_cation_site_A3": 34.99, "by_element": {"Cr": {"coordination": 5.4, "bond_A": 1.983, "bader_charge_e": 1.88}, "Hf": {"coordination": 5.8, "bond_A": 2.082, "bader_charge_e": 2.73}, "O": {"coordination": 2.9, "bond_A": 2.076, "bader_charge_e": -1.36}}, "mean_anion_shifts_from_fluorite_A": {"tetragonal_along_a": 0.486, "polar_along_c": -0.044, "antipolar_along_c": 0.322}, "moment_muB": 6.0}, "gap_eV": {"r²SCAN+rVV10": 1.8, "HSE06": 3.63}}}, "across the cation planes": {"motion": "The threefold oxygens go on through a plane of cations, by the Pbcm structure. That moves charge the opposite way to the other two routes.", "barrier_meV_per_formula_unit": {"r²SCAN+rVV10": 205.0, "r²SCAN": 221.3, "PBEsol": 201.3, "LDA": 193.9, "HSE06": 237.9}, "polarisation_uC_per_cm2": {"r²SCAN+rVV10": 73.6, "r²SCAN": 75.1, "PBEsol": 73.6, "LDA": 73.3}, "steepest_slope_as_a_field_there_and_back_MV_per_cm": {"r²SCAN+rVV10": [21.2, 18.4], "r²SCAN": [22.6, 19.4], "PBEsol": [23.4, 18.8], "LDA": [23.1, 18.7]}, "reversed_state's_energy_meV_per_formula_unit": {"r²SCAN+rVV10": 31.6, "r²SCAN": 31.3, "PBEsol": 30.8, "LDA": 31.7}, "r²SCAN+rVV10": {"anions'_mean_travel_against_the_cations_A": 0.748, "effective_charge_of_an_anion_over_that_travel_e": -2.05, "images": {"charge_switched_uC_per_cm2": [0.0, 6.7, 17.2, 33.1, 53.4, 76.0, 96.4, 114.8, 130.1, 140.5, 147.3], "energy_meV_per_formula_unit": [0.0, 10.0, 48.0, 116.4, 179.7, 204.9, 184.4, 130.5, 73.3, 40.5, 31.6], "largest_force_left_eV_per_A": 0.07}}, "top": {"r²SCAN+rVV10": {"a_b_c_A": [5.255, 4.985, 4.875], "volume_per_cation_site_A3": 31.93, "by_element": {"Cr": {"coordination": 5.0, "bond_A": 1.999, "bader_charge_e": 1.86}, "Hf": {"coordination": 6.3, "bond_A": 2.118, "bader_charge_e": 2.71}, "O": {"coordination": 3.1, "bond_A": 2.1, "bader_charge_e": -1.35}}, "mean_anion_shifts_from_fluorite_A": {"tetragonal_along_a": 0.373, "polar_along_c": 0.632, "antipolar_along_c": 0.635}, "moment_muB": 6.0}, "gap_eV": {"r²SCAN+rVV10": 1.71, "HSE06": 3.58}}}}, "easiest_uniform_route": {"r²SCAN+rVV10": "with the layers changing roles", "r²SCAN": "with the layers changing roles", "PBEsol": "with the layers changing roles", "LDA": "with the layers changing roles", "HSE06": "with the layers changing roles"}, "lowest_free_path_found": {"search": "PET-MAD relaxed 14 paths, towards 3 reversed states. The one that was kept, by its r²SCAN+rVV10 top, began as the route with the layers changing roles, taken as a moving front. It has 2 high summits in PET-MAD, of which r²SCAN+rVV10 refined 1.", "barrier_meV_per_formula_unit": {"r²SCAN+rVV10": 80.1, "r²SCAN": 52.7, "PBEsol": 76.4, "LDA": 49.9, "HSE06": 32.6}, "PET-MAD": {"deepest_well_on_the_way_under_both_polar_states_meV_per_formula_unit": 6}, "r²SCAN+rVV10": {"barrier_eV_per_cell": 2.56, "barrier_over_the_lowest_uniform_one": 0.92, "rows_of_oxygen_at_the_top": {"under a fifth of the way": 0, "on their way": 16, "over four fifths of the way": 0}}, "top": {"r²SCAN+rVV10": {"a_b_c_A": [5.519, 4.958, 5.127], "volume_per_cation_site_A3": 35.07, "by_element": {"Cr": {"coordination": 5.4, "bond_A": 1.975, "bader_charge_e": 1.88}, "Hf": {"coordination": 5.8, "bond_A": 2.082, "bader_charge_e": 2.73}, "O": {"coordination": 2.9, "bond_A": 2.076, "bader_charge_e": -1.36}}, "mean_anion_shifts_from_fluorite_A": {"tetragonal_along_a": 0.497, "polar_along_c": 0.049, "antipolar_along_c": 0.329}, "moment_muB": 6.0}, "gap_eV": {"r²SCAN+rVV10": 1.8, "HSE06": 3.64}}}, "changes": {"from": "HfO2, stress-free", "the barrier to uniform reversal with the layers changing roles, in meV per formula unit": {"r²SCAN": -5.4, "LDA": -8.0, "HSE06": -5.0, "methods_agree_on_the_sign": "yes"}, "the barrier to uniform reversal across the cation planes, in meV per formula unit": {"r²SCAN+rVV10": 37.3, "r²SCAN": 39.3, "PBEsol": 30.8, "LDA": 27.7, "HSE06": 37.8, "methods_agree_on_the_sign": "yes"}, "the barrier on the lowest free path found, in meV per formula unit": {"methods_agree_on_the_sign": "no", "note": "The two paths lead to different reversed states, by different routes, which the methods can rank differently."}, "the polarisation that reverses by the tetragonal structure, in μC/cm²": {"r²SCAN+rVV10": -5.0, "PBEsol": -5.3, "LDA": -5.1, "methods_agree_on_the_sign": "yes"}, "the polarisation that reverses across the cation planes, in μC/cm²": {"r²SCAN+rVV10": 5.4, "r²SCAN": 5.8, "PBEsol": 5.9, "LDA": 5.9, "methods_agree_on_the_sign": "yes"}}, "r²SCAN+rVV10_structure_at_the_top_with_the_layers_changing_roles": {"cell_A": [[11.016, 0.0, 0.0], [0.0, 9.919, 0.0], [0.0, 0.0, 10.248]], "fractional_positions": {"Cr": "0.0332 0.9899 0.0300; 0.2123 0.4997 0.2651", "Hf": "0.0311 0.9992 0.5276; 0.9778 0.2401 0.2621; 0.9652 0.2759 0.7667; 0.0227 0.4970 0.0270; 0.0323 0.5051 0.5084; 0.9734 0.7554 0.2703; 0.9765 0.7584 0.7764; 0.2233 0.9999 0.2683; 0.2473 0.9906 0.7640; 0.2653 0.2617 0.0323; 0.2771 0.2545 0.5196; 0.2192 0.4963 0.7740; 0.2661 0.7569 0.0200; 0.2817 0.7380 0.5064; 0.5186 0.9994 0.0202; 0.5253 0.9959 0.5226; 0.4715 0.2536 0.2708; 0.4676 0.2581 0.7774; 0.5200 0.4962 0.0248; 0.5373 0.4976 0.5187; 0.4727 0.7442 0.2648; 0.4732 0.7478 0.7688; 0.7180 0.9976 0.2705; 0.7227 0.0013 0.7702; 0.7753 0.2456 0.0200; 0.7823 0.2481 0.5140; 0.7302 0.5026 0.2642; 0.7221 0.4958 0.7817; 0.7758 0.7588 0.0197; 0.7824 0.7511 0.5253", "O": "0.1604 0.1118 0.1088; 0.0807 0.1116 0.3658; 0.1738 0.1166 0.6252; 0.0914 0.3758 0.1738; 0.1814 0.3934 0.4254; 0.0798 0.3890 0.6669; 0.1356 0.3529 0.9108; 0.1778 0.5997 0.0983; 0.0849 0.6153 0.3491; 0.1795 0.6102 0.6114; 0.0716 0.6084 0.8643; 0.0882 0.8721 0.1614; 0.1710 0.8801 0.4207; 0.0911 0.8846 0.6783; 0.1601 0.9014 0.9194; 0.4148 0.1436 0.1077; 0.3270 0.1355 0.3613; 0.4205 0.1311 0.6230; 0.3127 0.1481 0.8668; 0.3333 0.3772 0.1820; 0.4306 0.3557 0.4367; 0.3280 0.3673 0.6770; 0.3943 0.3846 0.9227; 0.4226 0.6499 0.0951; 0.3283 0.6292 0.3476; 0.4294 0.6341 0.6076; 0.3155 0.6507 0.8535; 0.3343 0.8737 0.1700; 0.4232 0.8613 0.4204; 0.3426 0.8639 0.6595; 0.4047 0.8815 0.9106; 0.6660 0.1133 0.1102; 0.5746 0.1105 0.3626; 0.6766 0.1105 0.6083; 0.5720 0.1105 0.8598; 0.5851 0.3812 0.1751; 0.6791 0.3841 0.4198; 0.5822 0.3786 0.6744; 0.6502 0.3668 0.9217; 0.6726 0.6105 0.1044; 0.5834 0.6116 0.3559; 0.6818 0.6072 0.6143; 0.5706 0.6037 0.8600; 0.5813 0.8798 0.1691; 0.6718 0.8807 0.4256; 0.5877 0.8768 0.6724; 0.6604 0.8807 0.9209; 0.9235 0.1295 0.1011; 0.8290 0.1350 0.3554; 0.9292 0.1447 0.6136; 0.8353 0.1412 0.8572; 0.8386 0.3649 0.1699; 0.9290 0.3607 0.4215; 0.8320 0.3719 0.6710; 0.8931 0.3908 0.9158; 0.9185 0.6357 0.1128; 0.8345 0.6348 0.3650; 0.9343 0.6463 0.6092; 0.8203 0.6518 0.8541; 0.8290 0.8654 0.1804; 0.9233 0.8701 0.4259; 0.8394 0.8767 0.6742; 0.9199 0.8755 0.9327"}}, "notes_on_the_results": {"doubts": ["In r²SCAN and LDA, the top of the route by the tetragonal structure didn't settle, so it has no value there.", "In r²SCAN+rVV10 the band by the tetragonal structure doubles back, so its top (97.5 meV per formula unit) isn't counted as this route's barrier, and nor are the other methods'.", "In LDA the band with the layers changing roles turns sharply at its highest image, which thus wasn't climbing when the band ended. So that barrier is only that image's height, and may be no saddle's.", "On the free path HSE06 has only a point at the r²SCAN+rVV10 top, and is much lower there. Its own top may lie elsewhere on that path and be higher.", "The free path's top lies at 0.76 eV a cell in PET-MAD and 2.57 in r²SCAN+rVV10, where an atom has moved 0.24 Å from the path. So the search is a poor guide here, and it wasn't tested that this saddle still joins the two states."]}, "run_times": ["tighter r²SCAN+rVV10 relaxations of the phases in our DFT code, 15 runs (95 atoms): 120 to 810 s each on 8 vCPUs (AMD EPYC, Intel Xeon).", "one route's r²SCAN+rVV10 relaxations and elastic bands in our DFT code, with starts and steps from PET-MAD, 4 runs (95 atoms): 2,477 to 15,480 s each on 8 vCPUs (AMD EPYC, Intel Xeon).", "a search for paths with PET-MAD, and its r²SCAN+rVV10 saddles in our DFT code, 2 runs (95 atoms): 2,730 to 8,351 s each on 16 vCPUs (AMD EPYC, Intel Xeon).", "r²SCAN+rVV10 single points in our DFT code, with a search for lower electronic states and Bader charges (95 atoms): 2,166 s on 8 vCPUs (AMD EPYC).", "the phases, bands and saddle relaxed again in r²SCAN, in our DFT code, with steps from PET-MAD (95 atoms): 36,182 s on 8 vCPUs (AMD EPYC 9755).", "tighter r²SCAN relaxations of the phases in our DFT code (95 atoms): 824 s on 8 vCPUs (AMD EPYC 9755).", "r²SCAN single points in our DFT code, with a search for lower electronic states (95 atoms): 2,826 s on 8 vCPUs (AMD EPYC 9755).", "the phases, bands and saddle relaxed again in PBEsol, in our DFT code, with steps from PET-MAD (95 atoms): 10,012 s on 8 vCPUs (AMD EPYC).", "tighter PBEsol relaxations of the phases in our DFT code (95 atoms): 589 s on 8 vCPUs (Intel Xeon).", "PBEsol single points in our DFT code, with a search for lower electronic states (95 atoms): 1,301 s on 8 vCPUs (AMD EPYC).", "the phases, bands and saddle relaxed again in LDA, in our DFT code, with steps from PET-MAD (95 atoms): 24,639 s on 8 vCPUs (Intel Xeon).", "tighter LDA relaxations of the phases in our DFT code (95 atoms): 733 s on 8 vCPUs (Intel Xeon).", "LDA single points in our DFT code, with a search for lower electronic states (95 atoms): 1,360 s on 8 vCPUs (AMD EPYC 9755).", "HSE06 single points in our DFT code, with a search for lower electronic states (95 atoms): 17,724 s on 16 vCPUs (Intel Xeon).", "r²SCAN+rVV10 single points in our DFT code, with a search for lower electronic states and Berry phases (95 atoms): 11,036 s on 8 vCPUs (Intel Xeon).", "r²SCAN single points in our DFT code, with a search for lower electronic states and Berry phases (95 atoms): 8,217 s on 8 vCPUs (AMD EPYC).", "PBEsol single points in our DFT code, with a search for lower electronic states and Berry phases (95 atoms): 6,824 s on 8 vCPUs (Intel Xeon).", "LDA single points in our DFT code, with a search for lower electronic states and Berry phases (95 atoms): 5,293 s on 8 vCPUs (AMD EPYC 9755).", "r²SCAN+rVV10 single points in our DFT code, with a search for lower electronic states, 2 runs (95 atoms): 329 to 874 s each on 16 vCPUs (AMD EPYC, Intel Xeon).", "HSE06 single points in our DFT code, with a search for lower electronic states (95 atoms): 251 s on one H100."]}